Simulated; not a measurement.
{"material": "amorphous Sn₆₆Zn₂₇Hf₇ oxide", "family": "amorphous oxide semiconductors", "design": {"base": "Sn", "second": "Zn", "second_percent": 27, "third": "Hf", "third_percent": 7, "fourth": null, "fourth_percent": 0}, "nominal_atomic_percent": {"Hf": 2.56, "O": 63.37, "Sn": 24.18, "Zn": 9.89}, "method": "One cell of this glass, which learned potentials quenched from the melt and DFT then relaxed. One cell's values scatter about the glass's. Springs kept the hot anions from pairing. So fast a quench leaves more disorder than a real glass has, and the composition may really crystallise or unmix. VASP then calculated the cells in r²SCAN+rVV10 at one k-point, without spin. A cell counts as relaxed if no force is over 0.15 eV/Å. A learned potential proposes how the ions follow a strain or a field, and directions in which it slides are pinned. That can leave one cell's modulus a fifth too high. The moduli are Voigt's averages, an upper bound. Neighbours are counted within 1.32 times the cation's usual distance to its three nearest anions, and their means are over the cations. The mean bond length averages each kind of bond's median. The formation energy is from the elements' crystals and molecules, whose runs had their own cutoff and k-meshes, with no correction. The electrons' responses are plain r²SCAN's. The spectrum is of independent electrons on a finer mesh, with the empty bands raised by HSE06's shift. Tauc's line is fitted where α is 30,000 to 200,000 per cm, and no gap is given where it ends well below the cells' lowest transitions. The index is at 633 nm, from ε∞ in a finite field, with that spectrum's dispersion.", "check_against_measurements": {"summary": "Against measurements on dense films and bulk glasses of oxides and oxynitrides, this method's mean error, and its root-mean-square error in a change, were: density 1% low and 5% (45 cases); Young's modulus 18% low and 21% (29 cases); index 1% high and 3% (34 cases); dielectric constant κ 3% low and 37% (76 cases); Tauc gap 13% low and 23% (31 cases, and 1 with no value). Over amorphous materials of all sorts, they were 1% high and 2% for 50 bond lengths, and 1% high and 13% for 53 coordination numbers. No formation energy or thermal conductivity was compared.", "properties": {"density": {"bar": "met", "least_change_taken_as_resolved": "12%"}, "Young's modulus": {"bar": "missed, with an error in a change of 21% (23% among films), against a bar of 11% and 64% for predicting no change", "least_change_taken_as_resolved": "26%"}, "refractive index": {"bar": "missed, with an error in a change of 4.1% among films, against a bar of 3.5% and 19% for predicting no change", "least_change_taken_as_resolved": "7%"}, "dielectric constant κ": {"bar": "missed, with an error in a change of 37% (45% among films), against a bar of 15% and 90% for predicting no change", "least_change_taken_as_resolved": "57%"}, "mean bond length": {"bar": "missed, with an error in a change of 2.7% among films, against a bar of 2% and 22% for predicting no change", "least_change_taken_as_resolved": "4%"}, "mean coordination number": {"bar": "missed, with an error in a change of 13% (15% among films), against a bar of 10% and 69% for predicting no change", "least_change_taken_as_resolved": "17%"}}}, "atoms_in_the_cell": {"Hf": 3, "O": 64, "Sn": 24, "Zn": 10}, "density_g_per_cm3": 6.463, "youngs_modulus_gpa": 102.371, "mean_coordination": 5.459, "mean_bond_length_angstrom": 2.053, "formation_energy_ev_per_atom": -1.869, "bulk_modulus_gpa": 106.251, "shear_modulus_gpa": 38.215, "failures": [], "structure_from_the_learned_potential": {"cubic_cell_side_angstrom": 10.936, "positions_angstrom": {"Hf": [[4.975, 8.762, 9.419], [3.201, 6.144, 8.668], [7.024, 3.051, 10.327]], "O": [[6.029, 4.367, 0.516], [3.09, 8.202, 9.064], [10.362, 4.997, 10.289], [2.163, 3.517, 4.74], [8.148, 9.792, 6.585], [3.393, 5.53, 10.474], [5.502, 9.307, 4.82], [4.406, 5.582, 7.164], [1.404, 10.154, 2.326], [6.982, 9.716, 9.644], [2.389, 7.108, 2.774], [0.163, 5.246, 4.073], [4.561, 10.751, 9.748], [5.482, 6.641, 9.211], [1.524, 7.96, 0.361], [7.25, 0.541, 3.408], [0.028, 0.585, 6.045], [0.573, 8.675, 4.323], [6.804, 4.2, 6.063], [0.241, 2.156, 8.389], [9.042, 2.639, 10.569], [5.2, 10.594, 1.893], [10.075, 7.376, 1.906], [6.092, 6.655, 5.549], [0.332, 1.52, 0.701], [6.575, 1.649, 8.937], [1.191, 1.552, 3.437], [5.543, 0.409, 6.944], [1.194, 3.999, 2.148], [8.367, 5.678, 4.273], [7.467, 8.636, 1.689], [9.258, 0.523, 8.422], [9.968, 3.303, 5.489], [0.873, 9.129, 7.47], [9.864, 8.005, 9.566], [7.891, 8.548, 4.252], [3.68, 4.988, 1.958], [4.533, 2.87, 9.948], [9.922, 4.863, 7.722], [7.824, 6.869, 7.527], [6.398, 3.129, 3.714], [2.99, 0.401, 7.598], [9.595, 2.906, 2.399], [2.392, 4.301, 7.991], [8.99, 10.702, 0.535], [4.793, 1.292, 4.45], [2.597, 10.88, 5.02], [3.621, 2.05, 1.721], [1.187, 6.522, 8.527], [7.465, 4.614, 9.004], [10.211, 7.156, 6.206], [4.887, 7.889, 0.455], [7.937, 6.807, 10.774], [2.168, 6.083, 5.523], [3.112, 8.376, 6.089], [9.78, 10.935, 3.643], [6.622, 6.229, 2.46], [0.721, 10.498, 9.627], [7.849, 1.457, 6.309], [4.328, 5.136, 4.468], [4.574, 2.79, 6.932], [1.534, 3.517, 10.515], [6.646, 1.71, 0.895], [5.463, 8.812, 7.426]], "Sn": [[0.714, 10.692, 4.238], [9.025, 6.176, 9.159], [6.108, 2.276, 5.704], [10.083, 0.823, 10.204], [1.151, 7.736, 6.017], [2.386, 5.231, 3.548], [7.013, 8.282, 6.118], [3.382, 3.709, 0.465], [6.332, 5.506, 7.581], [4.47, 1.478, 8.525], [7.377, 0.032, 8.002], [0.133, 3.221, 3.788], [10.708, 3.502, 0.759], [4.104, 10.099, 6.103], [9.841, 5.328, 5.664], [0.632, 4.194, 8.781], [6.481, 9.641, 3.092], [6.332, 5.095, 4.159], [8.401, 7.187, 2.852], [1.008, 0.226, 7.724], [0.923, 8.366, 9.418], [6.093, 6.304, 0.362], [0.856, 8.262, 2.254], [5.531, 1.62, 2.561]], "Zn": [[6.07, 10.929, 0.108], [3.184, 6.912, 0.959], [2.938, 1.798, 4.418], [9.711, 2.02, 6.931], [3.256, 4.139, 6.254], [8.946, 0.946, 2.162], [4.104, 6.839, 5.53], [8.55, 0.053, 5.039], [8.501, 8.854, 10.858], [1.94, 0.939, 1.604]]}}, "structure_relaxed_by_dft": {"cubic_cell_side_angstrom": 10.916, "positions_angstrom": {"Hf": [[4.966, 8.755, 9.409], [3.21, 6.146, 8.639], [7.005, 3.038, 10.315]], "O": [[5.99, 4.346, 0.531], [3.076, 8.199, 9.05], [10.345, 4.994, 10.277], [2.132, 3.506, 4.743], [8.144, 9.761, 6.584], [3.411, 5.543, 10.457], [5.483, 9.29, 4.818], [4.404, 5.574, 7.14], [1.419, 10.13, 2.311], [6.972, 9.688, 9.628], [2.383, 7.096, 2.782], [0.146, 5.251, 4.063], [4.554, 10.738, 9.743], [5.474, 6.63, 9.19], [1.503, 7.935, 0.363], [7.226, 0.538, 3.422], [0.017, 0.585, 6.021], [0.571, 8.655, 4.316], [6.818, 4.192, 6.05], [0.262, 2.172, 8.347], [9.03, 2.631, 10.537], [5.175, 10.58, 1.894], [10.042, 7.381, 1.885], [6.07, 6.648, 5.511], [0.356, 1.524, 0.679], [6.578, 1.635, 8.923], [1.18, 1.553, 3.416], [5.536, 0.398, 6.934], [1.179, 4.008, 2.146], [8.34, 5.667, 4.241], [7.44, 8.632, 1.678], [9.264, 0.509, 8.41], [9.911, 3.296, 5.456], [0.855, 9.123, 7.455], [9.844, 7.989, 9.544], [7.881, 8.534, 4.246], [3.673, 4.973, 1.972], [4.561, 2.863, 9.928], [9.909, 4.851, 7.701], [7.813, 6.838, 7.502], [6.399, 3.127, 3.697], [2.972, 0.408, 7.592], [9.568, 2.907, 2.375], [2.409, 4.3, 7.98], [8.961, 10.679, 0.546], [4.779, 1.306, 4.451], [2.592, 10.856, 5.008], [3.626, 2.054, 1.714], [1.186, 6.513, 8.496], [7.445, 4.594, 8.995], [10.164, 7.147, 6.196], [4.881, 7.892, 0.451], [7.927, 6.76, 10.769], [2.154, 6.069, 5.513], [3.099, 8.354, 6.1], [9.761, 10.903, 3.618], [6.582, 6.233, 2.446], [0.721, 10.48, 9.618], [7.843, 1.449, 6.308], [4.314, 5.092, 4.472], [4.599, 2.798, 6.933], [1.558, 3.524, 10.496], [6.661, 1.697, 0.909], [5.455, 8.782, 7.417]], "Sn": [[0.713, 10.673, 4.219], [9.012, 6.158, 9.143], [6.116, 2.272, 5.688], [10.059, 0.807, 10.203], [1.131, 7.715, 6.019], [2.376, 5.215, 3.547], [7.006, 8.257, 6.107], [3.411, 3.717, 0.458], [6.324, 5.482, 7.564], [4.471, 1.468, 8.505], [7.378, 0.022, 7.993], [0.116, 3.219, 3.775], [10.703, 3.492, 0.749], [4.09, 10.074, 6.1], [9.795, 5.319, 5.646], [0.643, 4.197, 8.765], [6.453, 9.623, 3.091], [6.31, 5.088, 4.137], [8.37, 7.182, 2.832], [0.987, 0.235, 7.709], [0.924, 8.359, 9.4], [6.067, 6.287, 0.359], [0.852, 8.243, 2.258], [5.517, 1.623, 2.56]], "Zn": [[6.086, 10.894, 0.125], [3.177, 6.92, 0.967], [2.922, 1.797, 4.415], [9.692, 2.04, 6.923], [3.261, 4.121, 6.238], [8.893, 0.96, 2.169], [4.089, 6.829, 5.506], [8.563, 0.037, 5.045], [8.497, 8.823, 10.844], [1.954, 0.934, 1.595]]}}, "run_times": ["melt and quench on the learned potential PET-MAD-S 1.6 (with VASP's single points, to correct its pressure), 6 runs (101 atoms): 4,725 to 6,270 s each on 16 vCPUs (AMD EPYC).", "r²SCAN+rVV10 relaxation in VASP, 6 runs (101 atoms): 659 to 1,111 s each on 16 vCPUs (AMD EPYC, Intel Xeon).", "r²SCAN response to a field in VASP, 4 runs (101 atoms): 2,262 to 4,126 s each on 16 vCPUs (AMD EPYC).", "r²SCAN+rVV10 force constants in VASP, 4 runs (101 atoms): 1,541 to 3,719 s each on 16 vCPUs (AMD EPYC, Intel Xeon).", "r²SCAN+rVV10 elastic constants in VASP, 6 runs (101 atoms): 2,700 to 7,951 s each on 16 vCPUs (AMD EPYC, Intel Xeon).", "HSE06 levels in VASP, 4 runs (101 atoms): 360 to 408 s each on 16 vCPUs (AMD EPYC).", "r²SCAN optical spectrum in VASP, 4 runs (101 atoms): 1,590 to 2,907 s each on 16 vCPUs (AMD EPYC, Intel Xeon)."]}